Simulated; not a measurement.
{"formula": "Bi3InSe6", "space_group": "R3m", "property": "relaxed structure and formation energy", "method": {"name": "r²SCAN+rVV10", "program": "dft", "known_error": "On layered crystals in our tests, it missed measured formation enthalpies by 0.08 eV per atom and volumes by 1.9% on average. Its competing phases and elements may have used one too. Put on one zero, their energies agreed within 0.13 meV per atom in nine of ten, but about one magnetic run in fifty ended in another state."}, "notes": ["A learned potential took the relaxation's first steps, and DFT finished it. No distortion of lower symmetry was looked for, except any that an order of spins or orbitals brings, so the crystal may be unstable against one.", "The values with spin–orbit coupling rest on a further run, with no atom moved. All the others leave it out. In our tests on four compounds of Pb, formation energies lay 0.12 eV per atom below measured enthalpies on average without the coupling, and 0.03 below with it.", "The hull is built from a list of measured and predicted phases of these elements, in the same method. Most of those were relaxed by a learned potential and then loosely by DFT, which in a few left the potential's cell as it was.", "Without spin–orbit coupling, which lowers free atoms of Tl, Pb, Bi and Po, the cohesive energy is too high.", "A label such as Bi1 counts that element's sites, in the structure's order.", "The formation energy is relative to rhombohedral Bi, fcc In and trigonal Se.", "Our list of phases has no other structure of this formula, so none was compared.", "The relaxed crystal is itself among the listed phases, one from the Materials Project.", "Its two gaps alone don't show whether spin–orbit coupling has inverted the bands.", "Without spin–orbit coupling, the gap in r²SCAN+rVV10 of a compound of Pb, Bi or Po can be far wider than the real one, as it is in PbTe and Bi₂Te₃.", "With spin–orbit coupling a gap in r²SCAN+rVV10 is usually too narrow, unless the bands are inverted, so it needn't be nearer the real one than the gap without."], "structure": {"cell": {"a": 4.096, "c": 58.049}, "sites": [["Bi", "3a", 0, 0, 0], ["Bi", "3a", 0, 0, 0.1028], ["Bi", "3a", 0, 0, 0.5035], ["In", "3a", 0, 0, 0.6023], ["Se", "3a", 0, 0, 0.1972], ["Se", "3a", 0, 0, 0.2994], ["Se", "3a", 0, 0, 0.4089], ["Se", "3a", 0, 0, 0.6936], ["Se", "3a", 0, 0, 0.803], ["Se", "3a", 0, 0, 0.9136]], "relaxed_in": "r²SCAN+rVV10", "before_relaxation": {"source": "a calculated one from the Materials Project", "space_group": "R3m", "cell": {"a": 4.157, "c": 58.587}, "sites": [["Bi", "3a", 0, 0, 0], ["Bi", "3a", 0, 0, 0.1017], ["Bi", "3a", 0, 0, 0.5022], ["In", "3a", 0, 0, 0.6018], ["Se", "3a", 0, 0, 0.1959], ["Se", "3a", 0, 0, 0.2994], ["Se", "3a", 0, 0, 0.4078], ["Se", "3a", 0, 0, 0.6938], ["Se", "3a", 0, 0, 0.8018], ["Se", "3a", 0, 0, 0.913]]}}, "values": {"formation_energy_eV_per_atom": -0.493, "energy_above_hull_meV_per_atom": 4, "cohesive_energy_eV_per_atom": 3.14, "band_gap_eV": 0.78, "gap_is_direct": true, "least_direct_gap_eV": 0.78, "density_g_per_cm3": 7.18, "volume_Å3_per_atom": 28.12, "magnetic_order": "none", "formation_energy_with_spin_orbit_eV_per_atom": -0.415, "band_gap_with_spin_orbit_eV": 0.18, "least_direct_gap_with_spin_orbit_eV": 0.18, "dimensions_of_bonding": 2, "is_polar": true, "nearest_neighbours_Å": {"In–Se": 2.69, "Bi–Se": 2.84}, "neighbours": {"Bi1, Bi2 and Bi3": "6 Se at 2.84 to 3.08 Å [BiSe₆ octahedron, angles 83 to 92°]", "In": "6 Se (3 at 2.69 and 3 at 2.95 Å) [InSe₆ octahedron, angles 86 to 99°]", "Se1, Se3 and Se4": "3 Bi at 2.84 Å", "Se2": "3 In at 2.95 Å and 3 Bi at 3.08 Å", "Se5": "6 Bi (3 at 3.06 and 3 at 3.07 Å)", "Se6": "3 In at 2.69 Å"}, "lowest_mixture_of_other_formulas": [{"formula": "Bi2Se3", "space_group": "R-3m", "share_of_atoms": 0.75, "formation_energy_eV_per_atom": -0.439, "structure_is_from": "the Materials Project"}, {"formula": "In2Se3", "space_group": "I4_1/amd", "share_of_atoms": 0.25, "formation_energy_eV_per_atom": -0.674, "structure_is_by_analogy": true}], "energy_above_that_mixture_meV_per_atom": 4}, "measured": ["Measured on Bi1.5In0.5Se3 (alloy, R-3m): band gap 0.6 eV (film, optical)."], "notes_on_the_results": {"notes": ["Through its 6 Se, Bi1 shares edges with 6 Bi and 3 In, and corners with 3 In. Through their 6 Se, Bi2 and Bi3 each share edges with 9 Bi, and corners with 3 Bi (Bi–Se–Bi 180°). Through its 6 Se, In shares edges with 3 Bi and 6 In, and corners with 3 Bi.", "The strongest bonds, judged by their lengths, form layers, and the shortest contact between those is Se–Se at 3.68 Å.", "No moments survive from a start with parallel spins.", "The band gap is direct, at the zone-boundary point k = (0, 0, 1.5). Here k is in the reciprocal axes of the conventional cell."]}, "run_times": {"relaxation_and_ground_state": ["r²SCAN+rVV10 single point, 2 runs (10 atoms): 11 s (25 k-points) and 14 s (49 k-points, spin-polarised) on 4 vCPUs.", "r²SCAN+rVV10 relaxation, 2 runs (10 atoms): 32 s (169 k-points, 4 steps) and 39 s (49 k-points, 6 steps) on 4 vCPUs (Intel Xeon).", "r²SCAN+rVV10 single point with band energies, 2 runs (10 atoms, 49 k-points): 7 s (bands at 3 k-points) and 21 s (bands at 28 k-points) on 4 vCPUs.", "r²SCAN+rVV10+SOC single point with band energies (10 atoms, 25 k-points, bands at 8 k-points): 25 s on 4 vCPUs (Intel Xeon 6975P-C).", "r²SCAN+rVV10+SOC single point with band energies (10 atoms, 25 k-points, with a search for the band edges over many further k-points): 5 s on one H100 GPU.", "Together these used 9.9 vCPU-minutes and 5 s of an H100."]}}